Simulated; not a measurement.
{"material": "amorphous Hf₅₀Lu₃₀La₁₂Si₈ oxide", "nominal_atomic_percent": {"Hf": 17.92, "La": 4.3, "Lu": 10.75, "O": 64.16, "Si": 2.87}, "how_its_cells_were_made": "The learned potential PET-MAD-S 1.6 cooled 6 melts of about 100 atoms (starting temperature 4400 to 4500 K) at 96 to 99 K/ps, with its pressure corrected to DFT's, to 45% of their starting temperature, and then to 300 K in a few ps. VASP, in r²SCAN+rVV10 without spin, then relaxed each glass's atoms and volume at 0 K. Springs kept the hot anions from pairing. So fast a quench leaves more disorder than a real glass has, and the composition may really crystallise or unmix.", "cell": "Number 6 of 6. One cell's values scatter about the glass's.", "atoms_in_the_cell": {"Hf": 18, "La": 4, "Lu": 10, "O": 63, "Si": 3}, "structure": {"method": "A learned potential's quench, last relaxed in r²SCAN+rVV10 by our DFT code.", "cubic_cell_side_angstrom": 10.877, "positions_angstrom": {"Hf": [[8.85, 2.58, 9.93], [5.09, 6.75, 6.55], [5.44, 10.1, 6.2], [10.83, 1.51, 7.15], [2.91, 1.78, 4.5], [1.47, 4.13, 9.67], [0.53, 2.43, 1.36], [3.22, 8.72, 8.71], [1.68, 9.43, 6.07], [10.75, 6.97, 4.67], [8.9, 9.11, 6.48], [8.67, 0.78, 2.29], [5.98, 0.22, 9.33], [10.7, 7.06, 8.56], [3.49, 9.68, 0.73], [6.55, 8.5, 1.11], [5.63, 0.49, 3.14], [10.27, 3.1, 4.25]], "La": [[8.46, 5.02, 6.74], [5.5, 3.43, 7.98], [9.89, 10.02, 10.36], [8.94, 5.55, 1.99]], "Lu": [[7.34, 7.4, 9.09], [1.38, 7.16, 1.14], [7.76, 1.65, 5.97], [2.82, 1.2, 8.63], [0.45, 9.94, 3.27], [4.21, 5.9, 10.38], [3.8, 2.37, 0.95], [5.45, 4.27, 4.43], [2.28, 4.12, 6.62], [3.7, 8.39, 3.82]], "O": [[10.68, 3.93, 2.41], [8.46, 8.04, 4.75], [6.88, 4.43, 2.78], [2.51, 10.32, 9.95], [9.42, 8.79, 8.35], [2.25, 2.22, 2.48], [6.16, 6.82, 10.84], [0.1, 7.78, 10.41], [6.69, 6.11, 5.12], [6.72, 1.92, 1.82], [5.19, 3.98, 0.78], [1.09, 2.61, 5.3], [4.31, 4.95, 6.56], [3.7, 8.64, 6.3], [9.72, 9.99, 1.91], [6.31, 0.78, 7.38], [2.0, 2.28, 10.67], [7.87, 3.23, 8.36], [6.76, 0.11, 4.87], [3.49, 4.21, 9.07], [2.14, 5.35, 0.19], [4.83, 2.26, 3.67], [10.63, 9.17, 5.31], [9.0, 6.1, 8.95], [9.3, 0.19, 6.52], [1.79, 0.05, 4.67], [1.48, 8.3, 7.83], [10.57, 7.15, 2.66], [3.17, 4.04, 4.32], [6.64, 3.45, 5.9], [10.13, 1.3, 8.95], [4.09, 6.4, 4.61], [2.6, 6.27, 2.67], [1.98, 9.2, 1.96], [0.96, 5.4, 8.16], [10.58, 3.66, 10.57], [9.68, 1.47, 0.72], [7.99, 8.78, 10.65], [5.32, 9.55, 10.46], [7.18, 7.27, 2.67], [6.49, 5.86, 7.76], [4.38, 7.12, 8.47], [7.67, 0.87, 10.06], [4.29, 10.36, 8.02], [10.72, 1.28, 3.01], [1.4, 0.11, 7.35], [5.77, 8.41, 4.77], [9.6, 2.92, 6.23], [4.25, 0.43, 1.61], [3.11, 7.83, 10.63], [1.67, 8.14, 4.46], [1.33, 2.75, 8.05], [1.44, 5.65, 5.11], [6.82, 8.8, 7.18], [4.72, 8.64, 2.02], [4.24, 10.63, 4.48], [3.53, 2.18, 6.48], [9.95, 7.03, 6.57], [7.88, 3.83, 0.47], [7.08, 10.28, 2.16], [4.72, 1.65, 9.76], [8.56, 2.04, 3.92], [9.63, 5.13, 4.44]], "Si": [[2.73, 5.58, 4.09], [7.03, 7.48, 4.27], [6.62, 3.53, 1.45]]}}, "density": {"method": "The volume that VASP's r²SCAN+rVV10 gave after the learned potential's quench.", "known_error": "It was 4% from the measured density (root mean square) in 45 oxide glasses and dense films.", "g_per_cm3": 8.53}, "thermal_conductivity": {"method": "Calculated by the harmonic theory of Allen and Feldman, in r²SCAN+rVV10 without spin, by our plane-wave PAW DFT code. That relaxed the cell's atoms again at its volume, to 0.003 eV/Å, and found its force constants by perturbation theory, at 500 eV and Γ. They were interpolated to 4×4×4 wavevectors, with the long-ranged forces of the Born charges. A mode's diffusivity sums its couplings to the others by the heat flux, and we gave that sum's delta function a Gaussian's standard deviation of 1.1 meV, which is four spacings of the lower half of the modes. The modes have Bose–Einstein statistics, and the structure is frozen at every temperature. Anharmonicity, the long free paths of sound waves, any electrons' heat and a film's interfaces are left out.", "known_error": "It usually reads low, and it failed its check on films. For about 55 bulk oxide glasses at room temperature, it gave a median 0.8 of the measured value, and 0.65 to 1.1 for eight in ten. About a quarter of those were measured as diffusivities, which we multiplied by our own heat capacities. For 19 oxide and nitride films the median was 0.8 too, but that range was 0.5 to 1.6, and it predicted the changes between one laboratory's films no better than assuming none. In–Zn and In–Ga–Zn oxides read 0.45 to 0.75, and no oxide of Hf or Zr could be checked. Other temperatures are nearly unchecked, and the cold values can be much lower still, as Si₃N₄'s was at 100 K.", "at_300_k_w_per_m_k": 0.753, "along_x_y_and_z_at_300_k_w_per_m_k": [0.787, 0.697, 0.775], "by_temperature_w_per_m_k": {"100 K": 0.401, "150 K": 0.536, "200 K": 0.635, "250 K": 0.704, "300 K": 0.753, "400 K": 0.813, "500 K": 0.846, "600 K": 0.866}}, "dielectric_response": {"method": "Perturbation theory in r²SCAN+rVV10 by our DFT code, on a shifted 2×2×2 mesh, with the ions' part from the harmonic modes at Γ. One soft mode can dominate that part in a cell.", "known_error": "These weren't themselves checked against measurements. In 356 oxide cells both constants were a median 2% above those of a method in VASP, whose static constant erred by about 25% against measured oxides. That one was 1.6 to 1.8 times too high for five of nine films with much La or Zr, and only 0.4 to 0.6 of the four highest measured constants, those of Nb₂O₅, SrTa₂O₆, LaLuO₃ and a bismuth borate.", "electronic_dielectric_constant": 4.07, "static_dielectric_constant": 18.2, "mean_born_charges_e": {"Hf": 4.86, "La": 4.24, "Lu": 3.74, "O": -2.41, "Si": 3.37}}, "run_times": ["r²SCAN+rVV10 relaxation, perturbation theory with a field and Allen–Feldman sums in our DFT code (98 atoms): 851 s on 16 vCPUs (AMD EPYC)."]}